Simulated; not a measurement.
{"formula": "Ba5In4Te4S7", "space_group": "Imm2", "property": "relaxed structure and ground state", "method": {"name": "r²SCAN", "program": "VASP 6.6.1", "in_general": "The crystal is relaxed with density functional theory in VASP, a plane-wave PAW code, using r²SCAN, a meta-GGA functional, with spin. DFT starts from a learned potential's guess (PET-MAD or PET-OMat) where that lies near the starting structure, and from the starting structure too where the guess goes far. A few collinear magnetic orders are tried wherever a moment survives, and the relaxation keeps the starting symmetry unless such an order lowers it. All this is at 0 K, for perfectly ordered crystals, without zero-point energy, spin–orbit coupling, a Hubbard U or long-range dispersion forces. VASP gives the energies, forces and stresses, and our own optimiser moves the atoms and the cell, with the stress corrected for the finite cutoff.", "caveats": ["Spin–orbit coupling, which is left out, may narrow this gap. In our tests on 257 tellurides, pooled over methods from PBE and r²SCAN to hybrids and G₀W₀, it took 0.2 eV off the gap in the median, and up to 0.6."]}, "values": {"volume_Å3_per_atom": 32.36, "density_g_per_cm3": 4.83, "formation_energy_eV_per_atom": -1.567, "cohesive_energy_eV_per_atom": 4.03, "band_gap_eV": 1.65, "least_direct_gap_eV": 1.65, "magnetic_order": "none"}, "structure": {"cell": {"a": 4.411, "b": 39.498, "c": 7.428}, "sites": [["Ba", "2a", 0, 0, 0], ["Ba", "4d", 0, 0.1134, 0.1506], ["Ba", "4d", 0, 0.184, 0.6502], ["In", "4d", 0, 0.3023, 0.6279], ["In", "4d", 0, 0.4463, 0.0085], ["Te", "4d", 0, 0.0887, 0.6489], ["Te", "4d", 0, 0.2401, 0.063], ["S", "2b", 0, 0.5, 0.1821], ["S", "4d", 0, 0.3414, 0.8814], ["S", "4d", 0, 0.3474, 0.3981], ["S", "4d", 0, 0.4478, 0.6761]], "relaxed_in": "r²SCAN", "starting_structure": "a measured one from the Crystallography Open Database", "before_relaxation": {"space_group": "Imm2", "cell": {"a": 4.376, "b": 39.11, "c": 7.345}, "sites": [["Ba", "2a", 0, 0, 0], ["Ba", "4d", 0, 0.1141, 0.1521], ["Ba", "4d", 0, 0.1851, 0.652], ["In", "4d", 0, 0.3017, 0.6329], ["In", "4d", 0, 0.4457, 0.0138], ["Te", "4d", 0, 0.0891, 0.6554], ["Te", "4d", 0, 0.2405, 0.0737], ["S", "2b", 0, 0.5, 0.1836], ["S", "4d", 0, 0.3414, 0.8857], ["S", "4d", 0, 0.3464, 0.3995], ["S", "4d", 0, 0.4477, 0.6741]]}}, "measured": ["Measured at an unlisted temperature: a = 4.376 Å, b = 39.110 Å and c = 7.345 Å (Tan et al., Dalton Transactions, 2015; COD 7034476). The relaxed volume is 3.0% larger. In the measured cell, the relaxed fractional coordinates put every atom within 0.06 Å of its measured place."], "notes_on_the_results": {"notes": ["Relaxed Ba₅In₄Te₄S₇: space group Imm2, 20 atoms in the primitive cell, 32.36 Å³ per atom, 4.83 g/cm³", "Neighbours: Ba1 has 6 S (2 at 3.23 and 4 at 3.29 Å) and 2 Te at 4.37 Å. Ba2 has 6 S (4 at 3.28 and 2 at 3.32 Å) and 2 Te at 3.83 and 3.85 Å. Ba3 has 4 S (2 at 3.13 and 2 at 3.14 Å) and 4 Te (1 at 3.77 and 3 at 3.78 Å). In1 has 2 S at 2.43 and 2.47 Å (94° apart) and 2 Te at 2.81 Å [InS₂Te₂, with angles of 94, 103, 108 and 121°]. In2 has 2 S at 2.47 and 2.48 Å (120° apart) and 2 Te at 2.80 Å [InS₂Te₂ tetrahedron, angles 103 to 120°]. Te1 has 2 In at 2.80 Å (104° apart) and 4 Ba (3 at 3.77 to 3.85 and 1 at 4.37 Å). Te2 has 2 In at 2.81 Å (103° apart) and 3 Ba at 3.78 Å. S1 has 2 In at 2.48 Å (117° apart) and 2 Ba at 3.23 Å. S2, S3 and S4 have 1 In at 2.43 to 2.47 Å and 4 Ba at 3.13 to 3.32 Å. The shortest Ba–In distance is 4.00 Å.", "Formation energy: −1.567 eV per atom, from bcc Ba (space group Im-3m), tetragonal In (space group I4/mmm), trigonal Te (space group P3_121) and orthorhombic S₈ (space group Fddd).", "Magnetism: no moments survive from a start with parallel spins.", "Band gap (r²SCAN): 1.65 eV, direct, at Γ. The valence bands are as high at the zone-boundary point k = (0, 1, 0), to within 0.01 eV. Spin–orbit coupling, which is left out, may narrow this gap. In our tests on 257 tellurides, pooled over methods from PBE and r²SCAN to hybrids and G₀W₀, it took 0.2 eV off the gap in the median, and up to 0.6. Here k is in the reciprocal axes of the conventional cell."]}, "run_times": {"this_calculation": ["VASP, r²SCAN single point (20 atoms, 15 k-points, spin-polarised, light settings): 16 min on 4 vCPUs (AMD EPYC).", "VASP, r²SCAN single point (20 atoms, 48 k-points): 6.7 min on 16 vCPUs (AMD EPYC).", "The learned potential PET-OMat, finite-difference Hessian to precondition DFT's relaxation (20 atoms): 9 s on 4 vCPUs (Intel Xeon).", "VASP, r²SCAN relaxation (20 atoms, 15 k-points, 3 steps): 5.8 min on 16 vCPUs (Intel Xeon).", "VASP, r²SCAN single point with band energies (20 atoms, 15 k-points, bands at 46 k-points): 20 min on 16 vCPUs (AMD EPYC).", "Together these used 9.9 vCPU-hours."]}}